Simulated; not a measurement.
{"formula": "Sn3PS4F3", "space_group": "R3", "property": "dielectric response", "method": {"name": "r²SCAN perturbation theory, at 0 K", "program": "dft", "known_error": "In our tests against measurements, in r²SCAN, electronic permittivities of main-group and closed-shell compounds were typically 4% too high (65 crystals), and static ones under 20 were 4% off (85, mostly measured at room temperature)."}, "notes": ["The indices and the reflectance, at normal incidence, hold well below the gap and above the vibrations, and the polarisability is by Clausius and Mossotti's relation. A single permittivity is a mean over directions, and the single index and the reflectance follow from the mean electronic permittivity. The principal indices are listed lowest first, and the birefringence is their spread.", "Tensors have x along a and y in the plane of a and b, and a Born tensor is that of the atom at its site's listed position, with a row for each direction of the field. An element's sites are numbered in the structure's order.", "The listed frequencies are harmonic, at Γ and transverse, with each degenerate set given once. Stability away from Γ wasn't calculated.", "The static permittivity is for a cell that keeps its shape, so it leaves out any part from a piezoelectric strain.", "The values leave out spin–orbit coupling.", "The remaining notes are on the crystal's structure and ground state.", "The gap in r²SCAN is typically 20 to 30% too narrow, by our tests."], "caution": "The crystal's structure or ground state is in some doubt; see the notes after the results.", "values": {"static_permittivity": 13.0, "electronic_permittivity": 4.35, "ionic_permittivity": 8.64, "refractive_index": 2.09, "principal_refractive_indices": [2.028, 2.028, 2.198], "birefringence": 0.17, "reflectance_below_the_gap": 0.124, "electronic_polarisability_Å3_per_formula_unit": 35.9, "static_permittivity_tensor": [[13.4, 0, 0], [0, 13.4, 0], [0, 0, 12.3]], "electronic_permittivity_tensor": [[4.11, 0, 0], [0, 4.11, 0], [0, 0, 4.83]], "born_charges_e": [{"site": "Sn", "mean": 3.06, "tensor": [[3.0, 1.28, -0.05], [0.92, 3.3, -0.28], [0.08, 0.34, 2.89]]}, {"site": "P", "mean": 3.01, "tensor": [[2.23, 0.44, 0], [-0.44, 2.23, 0], [0, 0, 4.57]]}, {"site": "S1", "mean": -2.03, "tensor": [[-1.21, -0.01, 0], [0.01, -1.21, 0], [0, 0, -3.67]]}, {"site": "S2", "mean": -1.7, "tensor": [[-1.58, -0.25, 0.52], [-0.43, -1.7, 0.45], [0.78, 0.32, -1.84]]}, {"site": "F", "mean": -1.68, "tensor": [[-0.91, 0.44, -0.28], [1.26, -2.79, 1.14], [-0.85, 1.16, -1.35]]}], "infrared_active_frequencies_cm-1": [56, 61, 75, 79, 111, 120, 130, 148, 154, 174, 183, 201, 218, 288, 291, 371, 420, 424, 520, 539], "permittivity_that_each_adds": [1.87, 0.02, 1.0, 1.33, 1.3, 0.07, 0.72, 0.0, 0.22, 0.16, 0.2, 0.23, 0.07, 0.12, 0.15, 0.3, 0.0, 0.57, 0.21, 0.1], "other_optical_frequencies_cm-1": [], "highest_polar_longitudinal_frequency_cm-1": 561}, "structure": {"cell": {"a": 12.909, "c": 5.929}, "sites": [["Sn", "9b", 0.092, 0.5293, 0], ["P", "3a", 0, 0, 0.91], ["S", "3a", 0, 0, 0.5659], ["S", "9b", -0.1134, 0.8299, 1.0243], ["F", "9b", 0.099, 0.3897, 0.163]], "relaxed_in": "r²SCAN", "starting_structure": "a calculated one from the Open Quantum Materials Database"}, "ground_state": {"method": "r²SCAN", "program": "dft", "energy_above_hull_meV_per_atom": 49, "magnetic_order": "none"}, "notes_on_the_results": {"notes": ["Of the 8.64 that the ions add to the mean permittivity, 1.87 comes from the vibration at 56 cm⁻¹ (kinetic energy 69% Sn and 17% S), 1.33 from that at 79 cm⁻¹ (58% S and 31% Sn) and 1.30 from that at 111 cm⁻¹ (42% F, 35% Sn and 19% S). The polar vibrations' mean frequency, weighted by what each adds and taken over inverse squares, is 86 cm⁻¹.", "The lowest optical vibration's kinetic energy is 69% Sn and 17% S, and the highest one's 61% P and 38% S.", "The remaining notes are on the crystal's structure and ground state.", "The crystal's relaxation moved far from the starting structure."]}, "run_times": {"this_property": ["r²SCAN DFPT Γ-point phonons, permittivity and Born charges with their ground state (11 atoms, 80 k-points, further k-points of its own for the field's response): 22 s on 16 vCPUs (AMD EPYC)."]}}